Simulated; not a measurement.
{"title": "Dissociative adsorption, on bare Si(100), with buckled dimers (p(2×2)): MeOH dissociates at a bond to H", "sort": "dissociative adsorption", "process": "Steps of this sort occur in chemical vapour and atomic layer deposition. These molecules and this surface are one of many combinations that were calculated for comparison, and need not be a working process.", "equation": "MeOH → OMe* + H*", "notation": "A star marks what is bound to the surface.", "surface": "bare Si(100), with buckled dimers (p(2×2))", "molecules": ["MeOH, methanol"], "series": [{"series": "on several surfaces: MeOH dissociates at a bond to H", "what_changes": "the surface", "here": "bare Si(100), with buckled dimers (p(2×2))"}, {"series": "on bare Si(100), with buckled dimers (p(2×2)): HY dissociates at a bond to H", "what_changes": "the molecule HY", "here": "MeOH"}], "method": {"slab": "The slab was cut from the bulk crystal, with 7 atomic layers and an H-capped back. The lowest 2 layers and their H are held. The cell has r²SCAN+rVV10's own lattice constants. The p(2×2) buckling stands in for the real face's closely related c(4×2). For this record DFT relaxed all but the 32 held atoms of the slab's 72 (Si₅₆H₁₆), in a periodic cell of 10.87 by 10.87 Å at 90° (1.18 nm²) that is 25 Å high. Any DFT that went into making the slab beforehand, as for its lattice constants, was done in our DFT code, another plane-wave PAW code.", "dft": "Plane-wave PAW DFT in VASP 6.6.1, with a cutoff of 500 eV, a 2×2 mesh of k-points shifted from Γ by 0.5 and 0.5 of a step, Gaussian smearing of 0.01 eV and a dipole correction. Each gas is one molecule in a box, at the same cutoff. The PAW datasets are VASP's C_GW_new, H_GW, O_GW_new and Si, whose projectors are applied in real space on slabs. Structures were converged on r²SCAN+rVV10's own forces, to 0.03 eV/Å unless a doubt says otherwise, by our optimiser, in which a learned potential only chooses the next point. Each energy is then a single point from a fresh start, with its total moment held at a whole number. Where a closed shell on a slab had orbitals that polarise easily, or a narrow gap, a start with opposed moments was tried too, and a triplet if that won, if the gap was narrow or, in r²SCAN+rVV10, if one atom had filled and empty levels close together. A molecule with a small gap was tried at other total moments. Other methods began from r²SCAN+rVV10's moments, and on a slab kept an open shell's total. The lowest state is given, and that search can miss a lower one. The values in HSE06-D3(BJ), rev-vdW-DF2 and RPBE are such single points on r²SCAN+rVV10's structures, and not those methods' own minima or saddles. RPBE has no dispersion term, so can put a state that dispersion binds, as it does a large adsorbed molecule, far too high. Short launches in RPBE start each run, seed its spins, and print the charges of r²SCAN+rVV10's orbitals, which they then hold still. Their energies and forces, of which VASP can warn, aren't used.", "search": "Paths were searched with the potential PET-MAD (PET-MAD-S 1.6, learned from r²SCAN without spin), with D3(BJ) added. From 4 choices of reacting atoms it relaxed 203 poses with the bonds half made, tried to climb from 32 of them to saddles, and drove the bonds from 20 other starts, and found 45 paths, repeats included. The choices were of these sorts: with the molecule's H brought to a Si atom bonded to three Si, and its O to a Si atom bonded to three Si, across the bond between those; with the molecule's H brought to a Si atom bonded to three Si, and its O to a Si atom bonded to three Si. A second learned potential made 149 further searches for saddles and relaxed 200 poses of the adsorbed gas. 6 of the lowest paths were then tried in DFT. The record gives one that runs downhill from the gas if there is one, and otherwise the lowest, preferring those without side reactions. Each saddle has a negative curvature in DFT, and was followed down on both sides. A lower path, or another reaction altogether, may exist. Any barrier between the gas and the path's start wasn't searched for in DFT.", "zero_point_terms": "They are harmonic, from the vibrations of 13 atoms at and around the reacting bonds, with all the others held. Each is for r²SCAN+rVV10's own states, and needn't suit a method whose value is between others. DFT's are from central differences of 0.03 Å, which soften the turning of an X–H, so that a free H₂'s or HF's reads up to about 200i cm⁻¹. "}, "known_errors": ["This sort of step missed our check against measurements. Against 2 measured activation energies of water's and methanol's sticking on Si(001), with zero-point terms added, r²SCAN+rVV10 was off by 0.45 eV on average (123% of their mean size), and too low in each. On the same structures the error was 0.27 eV (74%) in HSE06-D3(BJ), 0.33 eV (92%) in rev-vdW-DF2, 0.15 eV (40%) in RPBE. An apparent activation energy of sticking is only a rough measure of the saddle's energy from the gas. No precursor was checked. These checks, and any counts of repeated searches, are from calculations in our DFT code, another code. On our DFT code's structures for 81 cases, VASP's barriers and energies differed from that code's by a mean 0.016 eV in r²SCAN+rVV10 (1.4% of their mean size), by 0.009 eV or less in HSE06-D3(BJ) and RPBE (under 1%), and by 0.031 eV in rev-vdW-DF2 (3%). In the 38 quickest of 64 cases that were repeated whole, r²SCAN+rVV10's values differed by a median 0.013 eV (1%). But three of those searches ended with another path or site, and had values up to fourfold, or 1.5 eV, apart.", "In 97 random steps of this kind, searched with one potential, a second search with twice the tries found a path more than 0.1 eV lower, or one with no barrier, in 16, where barriers averaged 0.9 eV. Three slower ones hadn't ended, and neither search can find a mechanism that wasn't among its routes.", "In our DFT code, a finer k-mesh moved barriers and reaction energies by under 0.01 eV on average (under 1%), and by 0.17 eV at most.", "Energies are electronic ones, extrapolated to no smearing, with no zero-point, thermal or entropy terms and no spin–orbit coupling. They hold for this slab and coverage, and the slab's size wasn't varied for this case."], "doubts": ["Some of these results are doubtful; see the notes after them."], "reacting_bonds": {"site_and_mechanism": "with the molecule's H brought to a Si atom bonded to three Si, and its O to a Si atom bonded to three Si", "bonds_to_form": ["H78–Si50", "O74–Si49"], "bonds_to_break": ["H78–O74"]}, "outcome": "One saddle was found on the path.", "values": [{"quantity": "barrier", "definition": "The energy of the saddle less that of the path's start.", "eV": {"r²SCAN+rVV10": 0.34, "HSE06-D3(BJ)": 0.48, "rev-vdW-DF2": 0.29, "RPBE": 0.34}, "agreement": "The slab's 3 methods with dispersion span 0.19 eV, or 56% of r²SCAN+rVV10's value.", "zero_point_term_to_add_eV": {"r²SCAN+rVV10": -0.17}}, {"quantity": "saddle's energy from the gas", "definition": "The energy of the saddle less that of the reactants apart. It's negative where the saddle lies below the gas's level.", "eV": {"r²SCAN+rVV10": -0.87, "HSE06-D3(BJ)": -0.67, "rev-vdW-DF2": -0.77, "RPBE": -0.21}, "agreement": "The slab's 3 methods with dispersion agree on the sign, and span 0.20 eV, or 23% of r²SCAN+rVV10's value. RPBE, without dispersion, has the same sign as r²SCAN+rVV10.", "zero_point_term_to_add_eV": {"r²SCAN+rVV10": -0.09}}, {"quantity": "reverse barrier", "definition": "The energy of the saddle less that of the path's end.", "eV": {"r²SCAN+rVV10": 1.85, "HSE06-D3(BJ)": 1.83, "rev-vdW-DF2": 1.48, "RPBE": 1.59}, "agreement": "The slab's 3 methods with dispersion span 0.37 eV, or 20% of r²SCAN+rVV10's value.", "zero_point_term_to_add_eV": {"r²SCAN+rVV10": -0.08}}, {"quantity": "adsorption energy", "definition": "The energy of the path's start less that of the reactants apart. It's negative where the gas binds. In that state Si49–O74 formed already, though none of the step's bonds has parted. Only places near the reacting sites were searched.", "eV": {"r²SCAN+rVV10": -1.2, "HSE06-D3(BJ)": -1.16, "rev-vdW-DF2": -1.07, "RPBE": -0.54}, "agreement": "The slab's 3 methods with dispersion agree on the sign, and span 0.13 eV, or 11% of r²SCAN+rVV10's value. RPBE, without dispersion, has the same sign as r²SCAN+rVV10.", "zero_point_term_to_add_eV": {"r²SCAN+rVV10": 0.08}}, {"quantity": "reaction energy", "definition": "The energy of the path's end less that of the reactants apart. It's negative where the step releases energy. The product is the minimum in which this path ends, and may not be the lowest.", "eV": {"r²SCAN+rVV10": -2.72, "HSE06-D3(BJ)": -2.51, "rev-vdW-DF2": -2.25, "RPBE": -1.8}, "agreement": "The slab's 3 methods with dispersion agree on the sign, and span 0.47 eV, or 17% of r²SCAN+rVV10's value. RPBE, without dispersion, has the same sign as r²SCAN+rVV10.", "zero_point_term_to_add_eV": {"r²SCAN+rVV10": -0.01}}, {"quantity": "reaction energy to the lowest product found", "definition": "The same equation's energy, to the lowest product of a separate search over sites and conformers, which a learned potential proposed and DFT relaxed. No path to that product was calculated. This case's series take this value. Its route or site, before it relaxed: with the molecule's H brought to a Si atom bonded to three Si, and its O to a Si atom bonded to three Si, across the bond between those. In it Si49 is bonded to H78, Si41, Si48 and Si52; Si52 is bonded to O74, Si43, Si44 and Si49; O74 is bonded to C73 and Si52; H78 is bonded to Si49.", "eV": {"r²SCAN+rVV10": -2.9, "HSE06-D3(BJ)": -2.73, "rev-vdW-DF2": -2.62, "RPBE": -2.08}, "agreement": "The slab's 3 methods with dispersion agree on the sign, and span 0.28 eV, or 10% of r²SCAN+rVV10's value. RPBE, without dispersion, has the same sign as r²SCAN+rVV10."}], "rate_constants": {"about": "log₁₀ of rates in s⁻¹ over one saddle at one site, by harmonic transition-state theory. Each takes its method's energies, and r²SCAN+rVV10's quantum vibrations of the atoms that the zero-point terms cover, with those under 50 cm⁻¹ raised to that. The spread is that of the methods with dispersion. It isn't the whole error, since tunnelling, other paths, anharmonic motion and the other atoms' entropy are left out. None is given where a barrier is too low for the theory, or from a molecule that the method binds by under 3kT. They haven't been checked against measurements, and aren't rates of growth or etching.", "tables": [{"of": "From the path's start over the saddle. The molecule can desorb instead, so this doesn't rank gases by how readily they react.", "rates": [{"celsius": 100, "log10_per_second": {"r²SCAN+rVV10": 10.0, "HSE06-D3(BJ)": 8.0, "rev-vdW-DF2": 10.6, "RPBE": 9.9}, "spread_in_decades": 2.6}, {"celsius": 200, "log10_per_second": {"r²SCAN+rVV10": 10.5, "HSE06-D3(BJ)": 9.0, "rev-vdW-DF2": 11.0, "RPBE": 10.5}, "spread_in_decades": 2.0}, {"celsius": 300, "log10_per_second": {"r²SCAN+rVV10": 10.8, "HSE06-D3(BJ)": 9.6, "rev-vdW-DF2": 11.2, "RPBE": 10.8}, "spread_in_decades": 1.6}, {"celsius": 400, "log10_per_second": {"r²SCAN+rVV10": 11.1, "HSE06-D3(BJ)": 10.0, "rev-vdW-DF2": 11.4, "RPBE": 11.1}, "spread_in_decades": 1.4}]}, {"of": "Backwards from the path's end over the saddle.", "rates": [{"celsius": 100, "log10_per_second": {"r²SCAN+rVV10": -11.5, "HSE06-D3(BJ)": -11.3, "rev-vdW-DF2": -6.5, "RPBE": -8.0}, "spread_in_decades": 5.0}, {"celsius": 200, "log10_per_second": {"r²SCAN+rVV10": -6.4, "HSE06-D3(BJ)": -6.2, "rev-vdW-DF2": -2.5, "RPBE": -3.7}, "spread_in_decades": 3.9}, {"celsius": 300, "log10_per_second": {"r²SCAN+rVV10": -3.1, "HSE06-D3(BJ)": -2.9, "rev-vdW-DF2": 0.2, "RPBE": -0.8}, "spread_in_decades": 3.3}, {"celsius": 400, "log10_per_second": {"r²SCAN+rVV10": -0.8, "HSE06-D3(BJ)": -0.6, "rev-vdW-DF2": 2.0, "RPBE": 1.2}, "spread_in_decades": 2.8}]}]}, "notes": ["HSE06-D3(BJ)'s exact exchange is on VASP's coarser grid (PRECFOCK = Fast). "], "states": {"about": "All of these are r²SCAN+rVV10's, unless a key names another method. An atom's number is its place in the cell, and a bonded neighbour is any atom within about 1.3 times the sum of the covalent radii, which at a saddle can be a mere contact. Energies count from the surface before the step, with any arriving gas far away. An imaginary wavenumber is from DFT's curvature along a direction that the optimiser's model gave, so its size is roughly a lower limit. Stiff vibrations are the harmonic ones above 1300 cm⁻¹, of the atoms around the reacting bonds alone. An atom's moment is that within its Voronoi cell. A slab's gap and edges are those of the whole thin slab at its k-points, surface states and underside included, so they aren't the material's own. Those points omit Γ, so they can overstate even the slab's gap, and serve only to compare states. Where a molecule has no bound empty level, its LUMO is a state of its box. The dipole is the whole cell's, and is positive where its positive end is on top. Bader's charges are left out where their basins were doubtful, and on a slab with covalent bonds between like atoms, where their signs can mislead. Hirshfeld's are on another scale, and are usually several times smaller. ", "in_order": [{"state": "the surface before the step", "is": "a minimum", "bonded_neighbours_Å": {"Si49": "Si48 2.33, Si41 2.33, Si52 2.34", "Si50": "Si53 2.34, Si42 2.38, Si41 2.38"}, "hirshfeld_charges_e": {"Si49": 0.1, "Si50": -0.08}, "gap_eV": {"r²SCAN+rVV10": 0.44, "HSE06-D3(BJ)": 0.8}, "band_edges_from_the_vacuum_eV": {"r²SCAN+rVV10": {"highest_filled": -5.35, "lowest_empty": -4.91}, "HSE06-D3(BJ)": {"highest_filled": -5.51, "lowest_empty": -4.71}}, "dipole_e_Å": -0.23}, {"state": "the arriving gas", "is": "a molecule of CH₄O", "lengths_Å": {"H78–O74": 0.96}, "stiff_vibrations_per_cm": [1370, 1464, 1486, 1502, 2982, 3036, 3113, 3803], "bonded_neighbours_Å": {"O74": "H78 0.96, C73 1.42", "H78": "O74 0.96"}, "hirshfeld_charges_e": {"O74": -0.24, "H78": 0.16}, "homo_lumo_gap_eV": {"r²SCAN+rVV10": 6.37, "HSE06-D3(BJ)": 7.05}}, {"state": "the path's start", "is": "a minimum", "energy_eV": -1.2, "lengths_Å": {"H78–Si50": 2.83, "O74–Si49": 1.89, "H78–O74": 0.98}, "stiff_vibrations_per_cm": [1350, 1450, 1471, 1483, 3039, 3143, 3155, 3413], "bonded_neighbours_Å": {"Si49": "O74 1.89, Si41 2.35, Si48 2.35, Si52 2.40", "Si50": "Si53 2.34, Si42 2.39, Si41 2.39", "O74": "H78 0.98, C73 1.46, Si49 1.89", "H78": "O74 0.98"}, "hirshfeld_charges_e": {"Si49": 0.12, "Si50": -0.14, "O74": -0.09, "H78": 0.16}, "gap_eV": {"r²SCAN+rVV10": 0.57, "HSE06-D3(BJ)": 0.93}, "dipole_e_Å": 0.36}, {"state": "the saddle", "is": "a saddle", "energy_eV": -0.87, "lengths_Å": {"H78–Si50": 1.84, "O74–Si49": 1.78, "H78–O74": 1.29}, "angles_deg": {"O74–H78–Si50": 151, "H78–O74–Si49": 107}, "imaginary_wavenumber_per_cm": 1266, "stiff_vibrations_per_cm": [1452, 1470, 1485, 3020, 3111, 3129], "bonded_neighbours_Å": {"Si49": "O74 1.78, Si41 2.35, Si48 2.40, Si52 2.42", "Si50": "H78 1.84, Si53 2.36, Si41 2.38, Si42 2.39", "O74": "C73 1.44, Si49 1.78", "H78": "Si50 1.84"}, "hirshfeld_charges_e": {"Si49": 0.13, "Si50": -0.05, "O74": -0.13, "H78": 0.04}, "gap_eV": {"r²SCAN+rVV10": 0.47, "HSE06-D3(BJ)": 0.82}, "dipole_e_Å": 0.2}, {"state": "the path's end", "is": "a minimum", "energy_eV": -2.72, "lengths_Å": {"H78–Si50": 1.49, "O74–Si49": 1.65, "H78–O74": 3.67}, "stiff_vibrations_per_cm": [1466, 1476, 1483, 2172, 2986, 3057, 3104], "bonded_neighbours_Å": {"Si49": "O74 1.65, Si41 2.34, Si48 2.36, Si52 2.42", "Si50": "H78 1.49, Si42 2.35, Si41 2.36, Si53 2.39", "O74": "C73 1.42, Si49 1.65", "H78": "Si50 1.49"}, "hirshfeld_charges_e": {"Si49": 0.17, "Si50": 0.07, "O74": -0.23, "H78": -0.07}, "moments_muB": {"cell": 0.0, "Si53": -0.63, "Si52": 0.6}, "gap_eV": {"r²SCAN+rVV10": 0.58, "HSE06-D3(BJ)": 0.92}, "dipole_e_Å": 0.04}]}, "structures": {"about": "Positions in Å of the reacting groups and the atoms that hold them, with the vacuum along +z. The slab is periodic in its plane, so two bonded atoms may be printed a cell apart. The minima and saddles are r²SCAN+rVV10's.", "the path's start": "Si41 4.23 6.75 13.64; Si42 6.76 9.36 13.78; Si48 1.38 3.95 13.77; Si49 3.35 4.85 14.70; Si50 5.82 7.66 15.17; Si52 5.00 3.18 15.24; Si53 7.44 6.12 14.47; C73 2.61 4.99 17.56; O74 2.97 5.72 16.34; H75 2.31 5.73 18.30; H76 1.77 4.35 17.28; H77 3.46 4.40 17.89; H78 3.67 6.39 16.50", "the saddle": "Si41 4.22 6.71 13.48; Si42 6.73 9.39 13.83; Si48 1.44 4.02 13.87; Si49 3.43 4.95 14.83; Si50 5.77 7.58 15.06; Si52 5.03 3.18 15.23; Si53 7.47 6.06 14.47; C73 3.37 5.50 17.63; O74 3.50 5.98 16.28; H75 3.77 6.27 18.29; H76 2.31 5.33 17.84; H77 3.93 4.57 17.75; H78 4.46 6.81 16.11", "the path's end": "Si41 4.15 6.74 13.72; Si42 6.84 9.42 13.71; Si48 1.40 3.97 13.77; Si49 3.19 4.99 14.94; Si50 5.95 7.62 14.95; Si52 4.89 3.27 14.90; Si53 7.66 5.96 14.86; C73 2.38 4.77 17.53; O74 2.88 5.56 16.46; H75 2.41 5.38 18.44; H76 1.35 4.45 17.34; H77 3.00 3.87 17.68; H78 5.59 8.03 16.33"}, "notes_on_the_results": {"doubts": ["A lower electronic state turned up at the path's end, and was relaxed there. The path itself was followed in a higher one."]}, "run_times": ["search for the step's paths with the learned potential PET-MAD and D3(BJ) (78 atoms): 2,942 s on 16 vCPUs (AMD EPYC).", "first guesses at the step's saddles with the learned potential PET-MAD and D3(BJ) (78 atoms): 230 s on 16 vCPUs (AMD EPYC).", "searches for saddles and their ends with a learned potential, and not DFT, 3 runs (78 atoms): 13 to 196 s each on one shared H100.", "turning groups about their bonds, with no energies: 2 s on 4 vCPUs (Intel Xeon).", "relaxations with a learned potential, and not DFT, 2 runs (78 atoms): 32 to 40 s each on one shared H100.", "checks of the proposed structures with the learned potential PET-MAD and D3(BJ), 2 runs (78 atoms): 16 to 134 s each on 8 vCPUs (AMD EPYC).", "r²SCAN+rVV10 relaxation in VASP, with the learned potential PET-MAD choosing the steps, 10 runs (72 to 78 atoms): 294 to 2,408 s each on 32 vCPUs (AMD EPYC, Intel Xeon).", "r²SCAN+rVV10 single point in VASP, after a rough start in RPBE, 13 runs (72 to 78 atoms): 501 to 2,383 s each on 32 vCPUs (AMD EPYC, Intel Xeon).", "r²SCAN+rVV10 relaxation of a molecule in VASP, with the learned potential PET-MAD choosing the steps (6 atoms): 160 s on 8 vCPUs (Intel Xeon).", "r²SCAN+rVV10 single point of a molecule in VASP, after a rough start in RPBE (6 atoms): 90 s on 8 vCPUs (Intel Xeon).", "r²SCAN+rVV10 search for saddles and their ends in VASP, with the learned potential PET-MAD choosing the steps (78 atoms): 4,095 s on 32 vCPUs (AMD EPYC).", "search for the lowest product with the learned potential PET-MAD and D3(BJ) (78 atoms): 344 s on 16 vCPUs (AMD EPYC).", "rev-vdW-DF2 single point in VASP, after a rough start in RPBE, 5 runs (72 to 78 atoms): 215 to 1,216 s each on 16 vCPUs (AMD EPYC, Intel Xeon).", "RPBE single point in VASP, after a rough start in RPBE, 5 runs (72 to 78 atoms): 140 to 618 s each on 16 vCPUs (AMD EPYC, Intel Xeon).", "HSE06-D3(BJ) single point in VASP, after a rough start in RPBE, 5 runs (72 to 78 atoms): 466 to 1,574 s each on 32 vCPUs (AMD EPYC, Intel Xeon).", "rev-vdW-DF2 single point of a molecule in VASP, after a rough start in RPBE (6 atoms): 44 s on 8 vCPUs (Intel Xeon).", "RPBE single point of a molecule in VASP, after a rough start in RPBE (6 atoms): 26 s on 8 vCPUs (AMD EPYC).", "HSE06-D3(BJ) single point of a molecule in VASP, after a rough start in RPBE (6 atoms): 29 s on 8 vCPUs (Intel Xeon).", "r²SCAN+rVV10 force constants by finite differences in VASP, 4 runs (72 to 78 atoms): 3,408 to 10,469 s each on 32 vCPUs (AMD EPYC).", "r²SCAN+rVV10 force constants by finite differences in VASP (6 atoms): 867 s on 8 vCPUs (AMD EPYC)."]}